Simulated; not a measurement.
{"formula": "LaPt2GaGe", "space_group": "P4/nmm", "property": "optical response and colour of a metal", "method": {"name": "r²SCAN", "program": "dft", "known_error": "In our tests on 21 metals, its reflectance near 633 nm missed the measured one by 4 percentage points in the median, but by 19 to 28 in copper, TiN and AuAl₂, and in an earlier test by 38 in VN."}, "notes": ["The spectrum is that of independent particles, without local fields or spin–orbit coupling. The free electrons' damping isn't calculated, but taken as 0.1 eV. The transitions between bands are smeared by 0.1 eV, and their lifetimes, which would smooth peaks and dips, are left out.", "A reflectance is a flat surface's at normal incidence, and the colour is that of its mirror reflection in daylight. They and ε are means over polarisations. The film is free-standing and has that mean ε, and the sunlight is AM1.5G. The sphere is far smaller than the wavelength, and a value for a range is a mean over photon energy.", "r²SCAN misplaces the f levels of La, so the transitions from or to them are unreliable.", "The lowest plasmon is taken as the first energy at which ε₁ rises through zero with an ε₂ under 2, or under 5 if that zero is sharp. The strongest peak of energy loss can lie far higher. Over 8 eV ε₁ often grazes zero, so the plasmon can be many eV wide, and another zero could have counted. Its energy hasn't been tested against measurement."], "structure": {"origin_choice": 2, "cell": {"a": 4.359, "c": 10.25}, "sites": [["La", "2c", 0.25, 0.25, 0.2531], ["Pt", "2a", 0.75, 0.25, 0], ["Pt", "2c", 0.25, 0.25, 0.6311], ["Ga", "2b", 0.75, 0.25, 0.5], ["Ge", "2c", 0.25, 0.25, 0.8716]], "relaxed_in": "r²SCAN", "starting_structure": "a calculated one from the Open Quantum Materials Database"}, "values": {"unscreened_plasma_energy_of_free_electrons_eV": 4.53, "least_unscreened_plasma_energy_over_polarisations_eV": 2.91, "polarisation_of_plasmon_and_onset": "across c", "lowest_plasmon_eV": 14.15, "interband_onset_eV": null, "reflectance_percent": {"450 nm": 43, "550 nm": 44, "633 nm": 51, "650 nm": 51}, "permittivity_at_633_nm": {"ε1": -1.9, "ε2": 12}, "interband_ε2": {"0.5 eV": 84, "0.75 eV": 54, "1 eV": 30, "1.25 eV": 17, "1.5 eV": 14, "2 eV": 12, "3 eV": 8.3, "5 eV": 8.6}, "plasmonic_quality_−ε1/ε2_at_633_nm": 0.16, "colour_CIELAB": {"L*": 74, "a*": 5, "b*": 4, "C*": 6}, "sunlight_absorbed_by_an_opaque_piece_percent": 41, "daylight_through_a_10_nm_film_percent": 38, "width_of_hyperbolic_range_eV": 0.0, "absorption_of_a_small_sphere_in_water_um2_per_um3": {"400 to 700 nm": 23, "700 to 1350 nm": 7.2}, "mean_interband_ε2_from_800_to_2500_nm": 36}, "ground_state": {"method": "r²SCAN", "program": "dft", "energy_above_hull_meV_per_atom": 1, "magnetic_order": "none"}, "notes_on_the_results": {"notes": ["The free electrons' plasma energy is 4.53 eV (5.2 across c and 2.9 along c). The plasmon is given for light polarised across c, where the crystal conducts best. That polarisation's ε₁ first rises through zero at 1.84 eV, but with an ε₂ of 12 that is too damped to count as a plasmon. The lowest zero that is sharp, or has little loss, is the plasmon at 14.15 eV.", "Up to 8 eV, the mean ε₂ of the transitions between bands has a local peak of 9.5 at 4.1 eV. For light polarised across c, the ε₂ of the transitions between bands is already over 1 at 0.3 eV, the lowest energy that is looked at, so no onset is given. A clear window, in which it stays under 1 just above the plasmon, is looked for only where the plasmon lies under 5 eV.", "At 633 nm, by axis, ε is 0.87 + 13i across c and −7.4 + 9.5i along c. Depending on the polarisation, it reflects 46% across c and 62% along c, a contrast of 17 points by the unrounded values.", "The absorption of a small sphere of it in water has no strong, clear peak between 0.5 and 5 eV, but rises to 52 μm² per μm³ by 5 eV. The sphere's plasmon needs ε₁ near −3.5 and a small ε₂.", "From 5.44 eV to 6.46 eV, ε₁ is negative for one polarisation and positive for another, and that is the widest of several such stretches. But to count as hyperbolic it has to be larger in size than ε₂ in both, and no such range is 0.05 eV wide. Within that stretch it comes nearest at 5.96 eV, where ε is 1.3 + 7.0i across c and −1.4 + 7.7i along c."]}, "run_times": {"this_property": ["r²SCAN single point with independent-particle optics (10 atoms, 294 k-points, 147-point k-mesh for the optics, 179 bands, k·p interpolation between the k-points): 97 s on 4 vCPUs (AMD EPYC)."]}}